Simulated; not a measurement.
{"formula": "Mn4Ta2O9", "space_group": "P-3c1", "property": "band gap", "method": {"name": "HSE06, without phonons or spin–orbit coupling, but for the values that name the coupling", "program": "dft", "known_error": "In our tests on 44 magnetic insulators of 3d metals, HSE06 missed the measured gap, mostly an edge of absorption, by 0.7 eV on average, and was usually too wide."}, "notes": ["Excitations within a partly filled d shell can absorb light far below this gap.", "That is with the moments along c, and is only an estimate, since a magnet's band edges may be other states in the two methods.", "The remaining notes are on the crystal's structure and ground state.", "r²SCAN+U can choose the wrong magnetic order, or give one to a crystal that really has none."], "structure": {"cell": {"a": 5.324, "c": 14.351}, "sites": [["Mn", "4d", "1/3", "2/3", 0.0185], ["Mn", "4d", "1/3", "2/3", 0.3036], ["Ta", "4c", 0, 0, 0.1432], ["O", "6f", 0.2769, 0, 0.25], ["O", "12g", 0.0274, 0.3353, 0.9139]], "relaxed_in": "r²SCAN+U (U = 1.7 eV on Mn)", "starting_structure": "a calculated one from the Materials Project"}, "values": {"band_gap_eV": 4.12, "gap_type": "direct", "valence_top_at": "Γ", "conduction_bottom_at": "Γ", "least_direct_gap_eV": 4.12, "band_gap_with_spin_orbit_eV": 4.1, "sizes_of_the_largest_moments_within_atomic_spheres_μB": {"Mn": 4.23}}, "measured": ["Measured: band gap 3.5 eV (powder, UV-vis diffuse reflectance).", "Measured: ordered moment 4.8 μB (trigonal corundum-derived, for Mn, 1 K, powder neutron diffraction)."], "ground_state": {"method": "r²SCAN+U", "program": "dft", "energy_above_hull_meV_per_atom": 0, "band_gap_eV": 3.14, "band_gap_with_spin_orbit_eV": 3.11, "magnetic_order": "antiferromagnetic"}, "notes_on_the_results": {"notes": ["The gap with spin–orbit coupling is HSE06's, less the 0.02 eV that the coupling takes from the gap in r²SCAN+U on this structure."]}, "run_times": {"this_property": ["HSE06 single point (30 atoms, 36 k-points, spin-polarised): 49 s on 16 vCPUs (AMD EPYC)."]}}